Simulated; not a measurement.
{"formula": "AuSn", "space_group": "Cmcm", "property": "Bader charges", "method": {"name": "r²SCAN, with Bader's analysis of the density", "program": "our DFT code", "known_error": "In our tests on over 100 crystals, our DFT code's and VASP's mean charges of an element differed by 0.01 e in the median, and by about 0.3 e at most, in perchlorates, where our DFT code's match a calculation with all the electrons."}, "notes": ["A Bader charge is not an oxidation state: in a salt it's usually smaller, and in an alloy it also counts how the atoms share the space.", "Our own script averages the atoms' charges, and gives any maximum of the density on a bond between two like atoms of a non-metal or metalloid to those atoms.", "Electrons between the atoms, as in an electride, count as an atom's unless the density has a maximum there.", "The values leave out spin–orbit coupling."], "values": {"mean_charges_e": {"Au": -0.71, "Sn": 0.71}, "mean_basin_volumes_Å3": {"Au": 23.5, "Sn": 20.8}}, "structure": {"cell": {"a": 4.032, "b": 10.955, "c": 4.01}, "sites": [["Au", "4c", 0, 0.0989, 0.25], ["Sn", "4c", 0, 0.3562, 0.25]], "relaxed_in": "r²SCAN", "starting_structure": "a calculated one from the Alexandria database"}, "ground_state": {"method": "r²SCAN", "program": "our DFT code", "energy_above_hull_meV_per_atom": 53, "magnetic_order": "none"}, "notes_on_the_results": {"notes": ["The remaining notes are on the crystal's structure and ground state.", "The crystal lies 53 meV per atom above another structure of this formula, a measured one (COD 1510301) in space group P6_3/mmc."]}, "run_times": {"this_property": ["Our DFT code, r²SCAN single point with Bader charges (4 atoms, 2,304 k-points): 15 s on 4 vCPUs (AMD EPYC)."]}}